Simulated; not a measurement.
{"formula": "MgV2Te2O10", "space_group": "P-1", "property": "orbital make-up of the electronic states", "method": {"name": "r²SCAN, with Löwdin's projections of the states", "program": "our DFT code", "known_error": "In our tests on 61 crystals, our DFT code and VASP agreed within 0.05 eV on a centre and 1 point on a share nine times in ten, but another choice of orbitals often changes a share by 10 to 60% of itself, and typically moves a centre by 0.1 eV, or by 0.3 for an early metal's d and 0.7 for a metal's p."}, "notes": ["Our DFT code projects the states on free atoms' orbitals, made orthogonal by Löwdin's method, and our own script averages over energy, so counts and shares are approximate.", "A shell's centre is the mean energy of the middle 80% of its filled states, over all its element's atoms, and its marks are the means around their 10% and 90% points. Its count includes its share of the bonds, so a formally empty shell has one too.", "What a shell has below the lowest energy that is counted, as in the 2s bands of N, O and F, is left out, so its count can be short.", "Energies are from the valence-band top, and states are counted down to −12 eV, or −17 for Te 5s. A shell may have gaps between its marks, so its centre is a mean and needn't be a level. Weight in a distant band can pull a mark far out, and the centre too.", "The shares of the highest filled and the lowest empty state are means over any states that are degenerate with them. Those within 0.3 eV can differ, since a flatter band nearby can outweigh that state.", "The rest of the states lies in shells that aren't named, such as most elements' outer s, or in no orbital, as between the atoms. Most metals' empty p shells aren't projected on, so their neighbours' counts and shares take in part of that weight.", "These states are calculated without spin–orbit coupling, which would split Te 5p.", "The remaining notes are on the crystal's structure and ground state.", "In our tests on thirteen oxides of pentavalent V, the gap in r²SCAN was from 13% narrower than the measured one to 30% wider, and more often wider."], "values": {"filled_shells": {"V 3d": {"electrons_per_atom": 2.9, "centre_eV": -3.72, "lower_mark_eV": -5.5, "upper_mark_eV": -1.8}, "Te 5s": {"electrons_per_atom": 1.4, "centre_eV": -8.1, "lower_mark_eV": -10.5, "upper_mark_eV": -0.9}, "Te 5p": {"electrons_per_atom": 1.8, "centre_eV": -4.44, "lower_mark_eV": -6.1, "upper_mark_eV": -1.2}, "O 2p": {"electrons_per_atom": 4.9, "centre_eV": -2.82, "lower_mark_eV": -5.5, "upper_mark_eV": -0.9}}, "shares_within_0.3_eV_of_the_valence_band_top_percent": {"O 2p": 75, "Te 5s": 10, "Te 5p": 10, "V 3d": 2, "the rest": 2}, "shares_within_0.3_eV_of_the_conduction_band_bottom_percent": {"V 3d": 73, "O 2p": 17, "Te 5p": 6, "the rest": 4}, "shares_of_the_highest_filled_state_percent": {"O 2p": 74, "Te 5s": 12, "Te 5p": 11, "V 3d": 1, "the rest": 2}, "shares_of_the_lowest_empty_state_percent": {"V 3d": 74, "O 2p": 14, "Te 5p": 9, "the rest": 3}}, "structure": {"cell": {"a": 4.825, "b": 6.377, "c": 6.604, "alpha": 84.57, "beta": 69.7, "gamma": 72.53}, "sites": [["Mg", "1a", 0, 0, 0], ["V", "2i", 0.3579, 0.8892, 0.3682], ["Te", "2i", 0.2834, 0.4092, 0.2224], ["O", "2i", 0.0477, 0.0277, 0.2938], ["O", "2i", 0.2864, 0.6171, 0.4089], ["O", "2i", 0.2986, 0.6696, 0.9606], ["O", "2i", 0.3481, 0.1531, 0.8585], ["O", "2i", 0.4048, 0.1762, 0.4249]], "relaxed_in": "r²SCAN", "starting_structure": "a calculated one from the Open Quantum Materials Database"}, "ground_state": {"method": "r²SCAN", "program": "our DFT code", "energy_above_hull_meV_per_atom": 0, "magnetic_order": "none"}, "run_times": {"this_property": ["Our DFT code, r²SCAN single point with density of states (15 atoms, 96 k-points, 1,053-point k-mesh for the density of states): 75 s on 16 vCPUs (Intel Xeon)."]}}